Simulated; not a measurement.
{"formula": "Ba2ZnSbN", "space_group": "P2_1/m", "property": "Seebeck coefficient against doping and temperature", "of": {"carriers": "electrons"}, "method": {"name": "Boltzmann equation at a constant relaxation time, on HSE06's bands with spin–orbit coupling, as our own script fitted them to its levels and r²SCAN's", "program": "The DFT code and BoltzTraP2 26.3.1", "known_error": "In our tests on 16 doped crystals with gaps under 1 eV in r²SCAN, it missed 66 measured coefficients by 20 μV/K in the median, and nine in ten by under 70. Our checks add no k-points between the lines that a note describes, so a value can occasionally be off by several times what they show, above all where many bands cross near an edge, as in a supercell."}, "notes": ["Each mass is that of one parabolic band with as many electrons and the same conductivity or Seebeck coefficient. Those are of the electrons alone, and count the undoped crystal's own among them.", "The values without an axis are for grains of all orientations side by side. In so low a symmetry the axes are the conductivity's principal ones, which are found anew at each doping and temperature.", "While one sign of carrier conducts, the coefficient depends on how the relaxation time changes with energy, and not on its length. The second set of values has scattering in proportion to the density of states, which in doped crystals missed measurements by more, nearly always falling short, and sometimes had the wrong sign.", "The highest power factor is sought among the dopings of 10¹⁷ to 10²¹ per cm³ that give the coefficient the carriers' own sign, and leave the Fermi level within 0.5 eV of the gap.", "Doping only moves the Fermi level in the static crystal's bands, which is crude at 10²¹ per cm³. Phonon drag and polarons are left out, and whether the crystal can be so doped or so heated isn't calculated.", "The remaining notes are on the crystal's structure and ground state.", "Without spin–orbit coupling, a narrow gap in r²SCAN+rVV10 of a compound of Sb, Te, Hg or Tl can be too wide as well as too narrow."], "caution": "Some of these results are doubtful; see the notes after them.", "structure": {"cell": {"a": 7.335, "b": 4.35, "c": 9.362, "beta": 108.84}, "sites": [["Ba", "2e", 0.1893, 0.25, 0.3709], ["Ba", "2e", 0.201, 0.25, 0.9654], ["Zn", "2e", 0.5541, 0.25, 0.7582], ["Sb", "2e", 0.6644, 0.25, 0.3005], ["N", "2e", 0.8281, 0.25, 0.831]], "relaxed_in": "r²SCAN+rVV10", "starting_structure": "a calculated one from the Alexandria database"}, "values": {"net_doping_per_cm3": [1e+18, 1e+19, 1e+20, 1e+21], "seebeck_coefficient_microvolt_per_K": {"300 K": [-577, -379, -186, -48], "600 K": [-653, -455, -259, -91], "900 K": [-353, -496, -304, -123]}, "seebeck_coefficient_with_scattering_by_density_of_states_microvolt_per_K": {"300 K": [-551, -353, -161, -15], "600 K": [-615, -418, -221, -48], "900 K": [67, -440, -261, -80]}, "seebeck_coefficient_by_axis_microvolt_per_K": {"best conducting": {"300 K": [-570, -372, -179, -41], "600 K": [-643, -445, -249, -108], "900 K": [-148, -484, -287, -144]}, "second": {"300 K": [-583, -385, -191, -57], "600 K": [-664, -467, -271, -75], "900 K": [-632, -508, -323, -99]}, "third": {"300 K": [-592, -394, -200, -36], "600 K": [-659, -461, -263, -77], "900 K": [-454, -495, -301, -114]}}, "conductivity_over_relaxation_time_1e18_per_ohm_m_s": {"300 K": [0.036, 0.36, 3.6, 31], "600 K": [0.034, 0.34, 3.4, 29], "900 K": [0.046, 0.31, 3.1, 27]}, "conductivity_over_relaxation_time_by_axis_1e18_per_ohm_m_s": {"best conducting": {"300 K": [0.057, 0.57, 5.5, 43], "600 K": [0.05, 0.5, 4.9, 41], "900 K": [0.074, 0.43, 4.2, 40]}, "second": {"300 K": [0.042, 0.42, 4.2, 41], "600 K": [0.042, 0.42, 4.2, 39], "900 K": [0.05, 0.41, 4.1, 33]}, "third": {"300 K": [0.0098, 0.098, 1.0, 10], "600 K": [0.01, 0.1, 1.0, 8.8], "900 K": [0.013, 0.094, 0.93, 7.8]}}, "undoped_seebeck_coefficient_microvolt_per_K": {"600 K": 407, "900 K": 282}, "undoped_seebeck_coefficient_with_scattering_by_density_of_states_microvolt_per_K": {"600 K": 725, "900 K": 506}, "undoped_seebeck_coefficient_by_axis_microvolt_per_K": {"best conducting": {"600 K": 655, "900 K": 450}, "second": {"600 K": -402, "900 K": -300}, "third": {"600 K": -201, "900 K": -210}}, "undoped_conductivity_over_relaxation_time_1e18_per_ohm_m_s": {"600 K": 0.0011, "900 K": 0.043}, "undoped_conductivity_over_relaxation_time_by_axis_1e18_per_ohm_m_s": {"best conducting": {"600 K": 0.0026, "900 K": 0.1}, "second": {"600 K": 0.00061, "900 K": 0.022}, "third": {"600 K": 0.00024, "900 K": 0.0083}}, "undoped_carriers_of_each_sign_per_cm3": {"600 K": 9100000000000000.0, "900 K": 3.7e+17}, "fermi_level_above_the_conduction_band_bottom_eV": {"300 K": [-0.11, -0.05, 0.02, 0.19], "600 K": [-0.28, -0.16, -0.03, 0.17], "900 K": [-0.45, -0.28, -0.09, 0.15]}, "conductivity_mass_in_electron_masses": {"300 K": [0.78, 0.78, 0.78, 0.9], "600 K": [0.82, 0.82, 0.83, 0.96], "900 K": [0.9, 0.9, 0.91, 1.0]}, "seebeck_mass_in_electron_masses": {"300 K": [1.9, 1.9, 1.8, 1.6], "600 K": [1.7, 1.7, 1.7, 1.6], "900 K": [1.6, 1.6, 1.6, 1.5]}, "highest_power_factor_over_relaxation_time_1e10_W_per_m_K2_s": {"300 K": 13, "600 K": 29, "900 K": 44}, "doping_at_that_power_factor_per_cm3": {"300 K": 1e+20, "600 K": 4e+20, "900 K": 6e+20}, "seebeck_coefficient_at_that_power_factor_microvolt_per_K": {"300 K": -156, "600 K": -156, "900 K": -164}, "gap_of_these_bands_eV": 0.96}, "ground_state": {"method": "r²SCAN+rVV10", "program": "dft", "energy_above_hull_meV_per_atom": 0, "magnetic_order": "none"}, "notes_on_the_results": {"notes": ["The bands are r²SCAN's, corrected by a fit to HSE06's own levels at 46 k-points. Near the edges the fit misses a point that is left out of it by about 2 meV, on average.", "The bands have a gap of 0.96 eV, against a gap of 0.62 eV in r²SCAN with spin–orbit coupling. HSE06 was made self-consistent on a thin k-mesh, which can widen a narrow gap by about 0.05 eV.", "Within 0.3 eV of their bottom, the conduction bands have minima at a point near k = (0.37, 0.48, −0.33) (one valley), at the zone-boundary point k = (0.5, 0.5, −0.5) (one valley, 0.01 eV higher) and at Γ (one valley, 0.20 eV higher). Here k is in the reciprocal axes of the conventional cell. Valleys with a barrier of under 15 meV between them count as one. Where two bands cross, the interpolation can make the crossing look like a valley.", "The sums count the calculated bands' states within 1.2 eV of the band edges, with BoltzTraP2's limit on the Fermi function's argument (fd._FD_XMAX) set to 60. For the second set, our script finds the mean squared velocity at each energy in bins of 0.005 meV, on up to eight randomly shifted k-meshes.", "BoltzTraP2 interpolated the bands from 3,005 k-points that symmetry leaves distinct, and misses further points near the edges by about 1 meV. The crystal's lattice planes lie up to 8.9 Å apart, so each k-point near a band edge was put on a line of 16 across the zone, at right angles to those planes. As a check, the sums were repeated with lines of half as many, and with a Fourier series that is smoother from one line to the next, each time with other random shifts. That changes the given tables of Seebeck coefficients and conductivities by 4% or less, with a coefficient's size taken as at least 86 μV/K and at most 500.", "The undoped crystal's own electrons and holes change the coefficient by 10 μV/K or more up to 10¹⁸ per cm³ at 900 K, and the second set's often at heavier doping and lower temperature too. Those values hang on the gap, and on giving electrons and holes the same relaxation time.", "The undoped values hang on the gap, and the coefficient above all on the assumption that electrons and holes have the same relaxation time. At 600 K they hold only for a perfect crystal, since a real one's defects can outnumber so few carriers. At 300 K so few carriers cross the gap that they aren't given."]}, "run_times": {"this_property": ["r²SCAN single point, 2 runs (10 atoms): 12 s (36 k-points) and 23 s (140 k-points) on 4 vCPUs (AMD EPYC).", "r²SCAN single point with band energies (10 atoms, 96 k-points, bands at 119 k-points): 12 s on 16 vCPUs (AMD EPYC).", "r²SCAN single point with band energies (10 atoms, 96 k-points, bands at 31 k-points): 24 s on 4 vCPUs (AMD EPYC).", "r²SCAN+SOC single point with band energies, 8 runs (10 atoms, 72 k-points): from 15 s (bands at 6 k-points) to 97 s (bands at 127 k-points) on 16 vCPUs (Intel Xeon), summing to 7.5 min.", "Gaussian-process model of a hybrid's correction to the bands, 3 runs: 1 to 2 s each on 4 vCPUs (AMD EPYC), summing to 4 s.", "HSE06+SOC single point with band energies, 2 runs (10 atoms, 12 k-points, light settings): 2.1 min (bands at 18 k-points) and 2.8 min (bands at 22 k-points) on 16 vCPUs (Intel Xeon).", "r²SCAN+SOC single point with band energies, 17 runs (10 atoms, 72 k-points): from 40 s to 4.9 min (both of those: bands at 136 k-points) on 16 vCPUs (Intel Xeon), summing to 40 min.", "BoltzTraP2, band interpolation and Boltzmann transport, 2 runs (10 atoms, 8 bands): 98 s (2,070 irreducible k-points) and 2.7 min (3,005 irreducible k-points) on 16 vCPUs.", "BoltzTraP2, band interpolation and Boltzmann transport (10 atoms, 8 bands, 3,005 irreducible k-points): 83 s on 4 vCPUs (AMD EPYC).", "BoltzTraP2, band interpolation and search for valleys (10 atoms, 8 bands, 700 irreducible k-points): 51 s on 4 vCPUs (AMD EPYC).", "Together these used 16 vCPU-hours."]}}